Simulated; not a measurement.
{"material": "amorphous SiO₂/largely crystalline HfO₂ with an oxide layer of 50% Mg and 50% U", "family": "dipole layers between amorphous silica and largely crystalline hafnia", "design": {"dopant": "U", "codopant": "Mg", "share": 50}, "added_cations_1e14_per_cm2": {"Mg": 3.63, "U": 3.63}, "method": "Learned potentials made this structure. NEP89 quenched the two films, and PET-MAD relaxed them, and then, with every mass set to 25 u, melted the middle of the stack at 5000 K, held it at 3200 K for 4.5 ps, cooled it to 1400 K in 9 ps and then to 100 K, and relaxed it. r²SCAN at 500 eV (PAW, Γ point, dipole correction) then relaxed it for up to 12 steps, towards 0.12 eV/Å. Atoms tagged 0 stayed where the potentials put them, and those tagged 2 moved as one body. The undoped stacks' and crystalline oxides' values were calculated beforehand in the DFT code, with the same PAW files. A threshold shift is the vacuum step of a blank, which is the same stack with a layer of HfO₂, less this stack's.", "check_against_measurements": "This method missed its check: for six elements, differences between mean shifts were 0.32 V off, where 0.25 was allowed and predicting no change gives 0.44. That supports a large change's direction, and not its size. The other quantities are unchecked. No measured shift was compared for U.", "limits": "There is no silicon channel, gate metal or fixed charge, and the layer was put at the interface by hand. The potentials have no explicit long-range electrostatics. PET-MAD's energies favour large dipoles more than r²SCAN's do, so it probably exaggerates differences between layers. The slab's free faces can set its gap. The melt's height is fixed by an assumed volume for each oxide, which the added thickness mostly repeats.", "note": "This is one small glass. Its step scatters from glass to glass by 0.6 to 1.2 V, depending on the layer, so only the mean of many is a prediction. A state's shares are as the DFT code divides it among the atoms, and another division would give other shares.", "zero_of_the_shifts": "The blank only adds HfO₂ to HfO₂, which should shift nothing, yet its vacuum step lies 0.26 ± 0.05 V from that of the stack with no layer, for an unknown cause. So the zero of these shifts is unsure by about that much, and those from the blank were mostly more negative than the measured ones.", "threshold_shift_of_all_cells_V": {"mean": -0.366, "standard_error": 0.068, "cells": 126, "mean_from_the_stack_with_no_layer": -0.092}, "r2SCAN": {"vacuum_step_hafnia_less_silica_eV": 0.098, "slab_gap_eV": 1.165, "highest_filled_state_shares": {"O": 0.96, "Si": 0.0, "Hf": 0.04, "Mg": 0.0, "U": 0.0}, "lowest_empty_state_shares": {"O": 0.1, "Si": 0.0, "Hf": 0.0, "Mg": 0.0, "U": 0.9}, "threshold_shift_V": -1.774, "largest_force_left_eV_per_angstrom": 0.039, "dopants": {"Mg": {"effective_coordination_number": 4.28, "oxygen_bond_angstrom": 2.047, "share_of_its_oxygens_on_Si": 0.46, "share_of_its_oxygens_on_Hf": 0.38}, "U": {"effective_coordination_number": 4.71, "oxygen_bond_angstrom": 2.044, "share_of_its_oxygens_on_Si": 0.45, "share_of_its_oxygens_on_Hf": 0.4}}, "Si_O_Si_bridges": 41, "oxygens_on_one_Si": 15, "O_O_bonds": 0}, "structure_from_the_learned_potentials": {"cell_angstrom": [10.5, 10.5, 29.0], "elements": "O O O O Si O O Si Si Si O O Si O O O O Si Si O O O O O Si Si O Si O O O O O Si Si Si O Si Si Si Si O O O O O O Si O O O O O O O O O O Si Si Si O O Si O O Si O O O Si O O O Hf O O Hf O O O Hf O O Hf O Hf Hf O O O O Hf Hf Hf O O O Hf Hf O O O O O O O Hf Hf Hf Hf O O Hf Hf O O O O Hf O O Hf Hf O Hf O Hf O O O Hf O O O O O O Hf O O O O O Mg O O O O O U Mg O O O U Mg Mg O U O O O O O U O O", "tags": "010010111110011101101110100110101000000001110010011010100001000001101110212112121222212221121112211222222211111112221111121121121212121222221211111111111111111111111111", "positions_angstrom": [[6.782, 2.084, 7.293], [7.034, 6.827, 10.265], [2.41, 1.189, 8.091], [6.141, 0.869, 5.054], [6.999, 0.033, 13.121], [6.708, 7.78, 6.322], [0.86, 9.334, 14.408], [9.204, 10.226, 11.213], [0.249, 5.656, 9.565], [6.044, 9.272, 17.891], [1.623, 6.342, 10.274], [4.824, 8.987, 5.175], [7.979, 6.825, 6.74], [5.033, 2.162, 11.595], [4.636, 6.307, 9.449], [9.65, 6.711, 10.102], [10.348, 5.186, 7.976], [2.572, 0.432, 9.52], [8.366, 7.556, 9.699], [9.706, 1.882, 7.696], [1.816, 1.346, 10.58], [8.182, 0.569, 12.153], [8.456, 8.99, 10.445], [5.014, 4.557, 7.491], [5.256, 0.746, 10.898], [10.426, 5.354, 6.36], [1.465, 5.712, 5.908], [1.943, 2.066, 12.035], [2.096, 9.349, 9.202], [2.702, 5.34, 8.186], [2.471, 8.708, 12.386], [10.083, 3.88, 5.804], [0.486, 2.459, 12.545], [9.359, 0.531, 8.53], [7.016, 2.098, 5.681], [4.957, 0.007, 5.782], [5.346, 5.989, 5.232], [6.513, 0.741, 8.15], [1.21, 9.049, 7.814], [5.143, 7.518, 5.842], [9.977, 2.309, 6.15], [8.887, 0.988, 14.801], [0.04, 9.742, 11.942], [6.369, 1.004, 14.242], [9.336, 6.486, 5.865], [7.905, 10.429, 8.169], [4.001, 0.061, 10.153], [2.366, 6.455, 7.059], [0.948, 1.643, 5.815], [5.712, 10.24, 12.091], [6.27, 1.044, 9.694], [7.331, 5.355, 6.929], [7.468, 5.267, 18.629], [8.602, 1.874, 5.341], [4.139, 3.732, 9.878], [1.222, 7.476, 7.604], [6.362, 3.542, 5.28], [3.753, 7.246, 6.705], [2.174, 0.802, 6.495], [5.556, 6.466, 10.802], [5.979, 4.816, 6.21], [10.334, 9.829, 8.089], [5.356, 10.391, 7.38], [4.13, 4.898, 8.807], [1.809, 9.721, 6.466], [0.058, 4.658, 13.992], [4.456, 3.694, 11.562], [3.577, 0.885, 5.674], [9.572, 0.826, 10.077], [5.595, 5.462, 15.708], [0.928, 8.75, 12.919], [8.545, 7.534, 8.06], [7.442, 5.591, 22.12], [9.079, 6.841, 20.308], [2.19, 6.71, 22.416], [2.171, 6.863, 20.217], [0.75, 1.796, 15.243], [9.192, 1.459, 22.418], [2.625, 5.989, 13.205], [7.44, 8.117, 21.928], [7.231, 6.342, 13.713], [3.94, 4.126, 23.516], [3.932, 2.87, 21.933], [5.69, 8.083, 23.879], [2.19, 1.461, 22.418], [6.694, 7.728, 17.477], [5.692, 6.709, 22.411], [3.939, 9.376, 23.514], [2.193, 5.276, 23.946], [0.627, 3.161, 17.814], [3.632, 0.709, 15.618], [0.437, 8.117, 21.93], [7.272, 7.12, 19.433], [2.005, 1.984, 16.842], [3.937, 2.498, 19.827], [5.693, 5.275, 23.94], [0.438, 2.867, 21.935], [9.064, 8.67, 15.921], [8.794, 0.055, 19.107], [5.691, 1.459, 22.416], [9.191, 2.832, 23.888], [2.188, 8.083, 23.886], [5.69, 0.023, 23.943], [2.191, 0.025, 23.944], [3.94, 0.344, 22.124], [7.44, 2.867, 21.932], [7.948, 3.515, 13.451], [0.331, 7.408, 19.562], [7.152, 3.372, 19.786], [0.645, 3.072, 19.836], [3.775, 5.724, 19.644], [7.061, 9.373, 19.232], [5.566, 6.716, 20.254], [0.44, 9.372, 23.515], [7.441, 9.371, 23.513], [9.191, 0.022, 23.944], [3.854, 5.821, 17.722], [2.857, 1.205, 13.032], [10.436, 6.208, 18.039], [9.846, 2.742, 14.191], [4.524, 8.878, 17.952], [7.441, 0.342, 22.126], [10.436, 10.401, 15.793], [7.503, 1.54, 16.26], [9.19, 8.08, 23.882], [9.22, 4.694, 17.61], [9.099, 0.606, 17.294], [7.442, 4.125, 23.513], [5.202, 4.15, 19.663], [9.189, 5.274, 23.942], [2.099, 1.622, 20.248], [0.441, 4.124, 23.519], [1.307, 0.194, 17.179], [5.689, 2.834, 23.884], [5.757, 1.734, 20.306], [0.441, 0.34, 22.125], [0.442, 5.589, 22.126], [2.189, 2.834, 23.89], [9.192, 6.708, 22.413], [3.932, 8.119, 21.93], [9.409, 1.496, 20.276], [3.94, 5.593, 22.125], [5.902, 2.904, 15.862], [5.361, 8.019, 14.969], [4.263, 8.334, 13.286], [3.702, 2.508, 17.881], [5.452, 5.027, 11.583], [8.22, 5.933, 16.056], [2.455, 4.156, 19.886], [7.401, 2.334, 18.197], [1.098, 5.336, 12.392], [4.664, 7.293, 16.733], [3.088, 3.288, 15.511], [4.879, 3.61, 13.448], [9.31, 3.968, 19.576], [4.294, 1.984, 14.455], [2.914, 7.837, 10.666], [4.411, 4.113, 16.836], [4.746, 7.602, 11.568], [6.865, 4.546, 14.625], [10.146, 9.174, 19.127], [6.522, 10.368, 16.827], [0.266, 7.263, 12.776], [0.098, 4.48, 10.702], [8.714, 3.387, 15.988], [7.496, 7.774, 15.256], [7.488, 9.113, 13.667], [2.784, 3.542, 11.925]]}, "structure_after_r2SCAN": {"cell_angstrom": [10.5, 10.5, 29.0], "elements": "O O O O Si O O Si Si Si O O Si O O O O Si Si O O O O O Si Si O Si O O O O O Si Si Si O Si Si Si Si O O O O O O Si O O O O O O O O O O Si Si Si O O Si O O Si O O O Si O O O Hf O O Hf O O O Hf O O Hf O Hf Hf O O O O Hf Hf Hf O O O Hf Hf O O O O O O O Hf Hf Hf Hf O O Hf Hf O O O O Hf O O Hf Hf O Hf O Hf O O O Hf O O O O O O Hf O O O O O Mg O O O O O U Mg O O O U Mg Mg O U O O O O O U O O", "tags": "010010111110011101101110100110101000000001110010011010100001000001101110212112121222212221121112211222222211111112221111121121121212121222221211111111111111111111111111", "positions_angstrom": [[6.782, 2.084, 7.293], [7.007, 6.784, 10.284], [2.41, 1.189, 8.091], [6.141, 0.869, 5.054], [6.914, -0.063, 13.098], [6.708, 7.78, 6.322], [0.658, 9.156, 14.389], [9.137, 10.174, 11.198], [0.214, 5.627, 9.576], [5.696, 9.01, 17.843], [1.586, 6.289, 10.305], [4.824, 8.987, 5.175], [7.979, 6.825, 6.74], [4.915, 2.13, 11.606], [4.644, 6.306, 9.43], [9.625, 6.696, 10.094], [10.348, 5.186, 7.976], [2.549, 0.422, 9.51], [8.326, 7.522, 9.698], [9.706, 1.882, 7.696], [1.737, 1.318, 10.538], [8.164, 0.491, 12.201], [8.368, 8.968, 10.418], [5.014, 4.557, 7.491], [5.233, 0.759, 10.858], [10.426, 5.354, 6.36], [1.465, 5.712, 5.908], [1.798, 2.008, 12.005], [2.088, 9.336, 9.2], [2.702, 5.34, 8.186], [2.337, 8.571, 12.381], [10.083, 3.88, 5.804], [0.316, 2.362, 12.486], [9.359, 0.531, 8.53], [7.016, 2.098, 5.681], [4.957, 0.007, 5.782], [5.346, 5.989, 5.232], [6.513, 0.741, 8.15], [1.21, 9.049, 7.814], [5.143, 7.518, 5.842], [9.977, 2.309, 6.15], [8.675, 0.833, 14.725], [-0.038, 9.606, 11.886], [6.2, 0.878, 14.216], [9.336, 6.486, 5.865], [7.905, 10.429, 8.169], [3.984, 0.068, 10.111], [2.366, 6.455, 7.059], [0.948, 1.643, 5.815], [5.744, 10.224, 11.959], [6.241, 1.124, 9.668], [7.331, 5.355, 6.929], [7.087, 4.98, 18.615], [8.602, 1.874, 5.341], [4.049, 3.747, 9.902], [1.222, 7.476, 7.604], [6.362, 3.542, 5.28], [3.753, 7.246, 6.705], [2.174, 0.802, 6.495], [5.519, 6.436, 10.816], [5.979, 4.816, 6.21], [10.334, 9.829, 8.089], [5.356, 10.391, 7.38], [4.13, 4.898, 8.807], [1.809, 9.721, 6.466], [0.0, 4.496, 13.969], [4.37, 3.676, 11.602], [3.577, 0.885, 5.674], [9.524, 0.797, 10.091], [5.323, 5.254, 15.782], [0.802, 8.62, 12.894], [8.545, 7.534, 8.06], [6.991, 5.272, 22.085], [8.665, 6.56, 20.289], [1.739, 6.391, 22.382], [1.736, 6.573, 20.184], [0.498, 1.657, 15.173], [8.741, 1.14, 22.383], [2.631, 5.969, 13.165], [6.989, 7.798, 21.893], [6.939, 6.233, 13.776], [3.489, 3.808, 23.482], [3.481, 2.551, 21.899], [5.239, 7.764, 23.845], [1.739, 1.143, 22.383], [6.313, 7.438, 17.485], [5.241, 6.39, 22.377], [3.488, 9.057, 23.48], [1.742, 4.957, 23.912], [0.286, 2.989, 17.785], [3.485, 0.583, 15.533], [-0.014, 7.798, 21.896], [6.853, 6.854, 19.457], [1.695, 1.878, 16.798], [3.524, 2.182, 19.816], [5.242, 4.956, 23.905], [-0.013, 2.549, 21.9], [8.79, 8.494, 15.863], [8.272, -0.101, 18.987], [5.24, 1.14, 22.382], [8.74, 2.513, 23.853], [1.737, 7.765, 23.851], [5.239, -0.296, 23.908], [1.74, -0.294, 23.909], [3.489, 0.026, 22.089], [6.989, 2.548, 21.897], [7.792, 3.504, 13.453], [-0.106, 7.261, 19.616], [6.75, 3.042, 19.76], [0.262, 2.776, 19.83], [3.341, 5.432, 19.656], [6.611, 9.115, 19.226], [5.133, 6.417, 20.219], [-0.011, 9.053, 23.48], [6.99, 9.053, 23.478], [8.74, -0.297, 23.91], [3.476, 5.565, 17.736], [2.67, 1.117, 13.002], [10.071, 6.017, 18.086], [9.619, 2.589, 14.102], [4.16, 8.718, 17.812], [6.99, 0.023, 22.091], [10.202, 10.239, 15.752], [7.262, 1.297, 16.203], [8.739, 7.762, 23.848], [8.915, 4.503, 17.656], [8.88, 0.439, 17.214], [6.991, 3.806, 23.478], [4.81, 3.836, 19.595], [8.738, 4.956, 23.907], [1.666, 1.312, 20.185], [-0.01, 3.805, 23.484], [1.1, 0.047, 17.088], [5.238, 2.516, 23.85], [5.33, 1.419, 20.274], [-0.01, 0.022, 22.09], [-0.008, 5.27, 22.091], [1.738, 2.515, 23.855], [8.741, 6.389, 22.378], [3.481, 7.8, 21.895], [8.942, 1.194, 20.252], [3.488, 5.274, 22.09], [5.648, 2.699, 15.896], [5.068, 7.786, 14.996], [3.877, 7.688, 13.362], [3.371, 2.272, 17.857], [5.382, 4.993, 11.579], [7.939, 5.754, 16.032], [2.047, 3.846, 19.891], [7.027, 1.845, 18.232], [1.034, 5.232, 12.42], [4.315, 7.023, 16.764], [2.881, 3.135, 15.475], [4.739, 3.591, 13.446], [8.899, 3.64, 19.531], [4.113, 1.883, 14.412], [2.871, 7.828, 10.64], [4.201, 3.878, 16.946], [4.671, 7.543, 11.589], [6.675, 4.418, 14.723], [9.604, 8.963, 19.084], [6.395, 9.965, 16.727], [0.174, 7.1, 12.768], [0.053, 4.432, 10.692], [8.389, 3.182, 15.981], [7.154, 7.682, 15.284], [7.299, 8.998, 13.674], [2.657, 3.488, 11.94]]}, "run_times": ["melt and quench of 2 cells with the learned potential PET-MAD, 64 runs (168 atoms): 2,465 to 4,937 s each on 4 vCPUs (AMD EPYC, Intel Xeon).", "r²SCAN relaxation, 128 runs (168 atoms): 427 to 2,432 s each on 16 vCPUs (AMD EPYC, Intel Xeon).", "HSE06 single point, 4 runs (168 atoms): 837 to 1,033 s each on 16 vCPUs (AMD EPYC)."]}